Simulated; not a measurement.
{"formula": "PdS", "space_group": "P4_2/m", "property": "point defect", "of": {"defect": "interstitial S"}, "method": {"name": "r²SCAN supercell at one k-point, searched from several starting structures in PBEsol, corrected for its size, and set against HSE06's band edges", "program": "VASP 6.6.1, with our DFT code for the band edges and the permittivity, and pydefect 0.10.1 for the correction", "known_error": "This sort of defect wasn't checked systematically, but donors' levels deeper than 0.1 eV were 0.4 eV from measured ones on average, and anion vacancies' 0.6 eV; formation energies were 0.5 eV off for Schottky and Frenkel pairs, nearly all in halides, and a like calculation of neutral oxygen vacancies was 0.8 eV off."}, "notes": ["Charges from +4 to −2 were calculated, in a supercell of 64 atoms whose images lie 11.3 Å apart. There, at one mean-value k-point, away from Γ, VASP relaxed 29 defect structures with PBEsol, and then, with r²SCAN, the best at each charge that the defect held. A relaxation stops, often at its first step in the second functional, once it is predicted to gain under 4 meV more in the first or 8 meV in the second, and that gain is counted. One that runs out of steps may have up to 50 meV left. The size correction (after Kumagai and Oba) uses a static permittivity of 18 to 20 by axis, from our DFT code's perturbation theory with r²SCAN. That functional gives this crystal a direct gap of only 0.29 eV, so the permittivity is a rough one, from a coarse k-mesh that avoids the points of high symmetry.", "This method can miss carriers that trap themselves on low-spin Co in its oxides, so it may miss one on Pd here, and a shallow level may in truth be deep."], "caution": "Some of these results are doubtful; see the notes after them.", "structure": {"cell": {"a": 6.474, "c": 6.636}, "sites": [["Pd", "2c", 0, 0.5, 0], ["Pd", "2e", 0, 0, 0.25], ["Pd", "4j", 0.4681, 0.2573, 0], ["S", "8k", 0.193, 0.3079, 0.2287]], "relaxed_in": "r²SCAN", "starting_structure": "a measured one from the Crystallography Open Database"}, "values": {"host_band_gap_eV": 0.85, "stable_charges": [2, 1, 0], "transition_levels": [{"charges": "+2/+1", "above_valence_band_eV": 0.79, "below_conduction_band_eV": 0.06, "kind": "shallow donor"}, {"charges": "+1/0", "above_valence_band_eV": 0.83, "below_conduction_band_eV": 0.02, "kind": "shallow donor"}], "formation_energy_with_fermi_level_at_valence_band_top_eV": {"+3": 0.73, "+2": 0.45, "+1": 1.23, "0": 2.07}, "formation_energy_with_fermi_level_in_mid_gap_eV": 1.3, "growth_for_these_energies": {"favours_the_defect": "most", "chemical_potentials_from_elements_at_0_K_eV": {"S": -0.1}, "in_equilibrium_with": ["solid PdS₂ from the Materials Project"]}, "opposite_growth": {"chemical_potentials_from_elements_at_0_K_eV": {"S": -0.85}, "in_equilibrium_with": ["solid Pd₁₆S₇ from the Materials Project"], "adds_to_formation_energy_eV": 0.75}}, "ground_state": {"method": "r²SCAN", "program": "our DFT code", "energy_above_hull_meV_per_atom": 0, "magnetic_order": "none"}, "notes_on_the_results": {"notes": ["Aligned by the mean electrostatic potential, HSE06's valence-band top lies 0.56 eV below r²SCAN's, and its conduction-band bottom 0.14 eV above r²SCAN's, whose gap is 0.15 eV with the supercell's settings. Unless it is said below, a deep level stays put while those edges move, so its depth changes by that edge's shift.", "The level (+2/+1) is shallow: no deeper state of its electron was found by a search that began in PBEsol, and a hydrogen-like model with a calculated band mass of 0.41 free-electron masses binds it by roughly 0.065 eV. The level (+1/0) is shallow: no deeper state of its electron was found by a search that began in PBEsol, and a hydrogen-like model with a calculated band mass of 0.41 free-electron masses binds it by roughly 0.016 eV.", "At a charge of +2, it has 2 Pd at 2.18 to 2.57 Å and 2 S at 2.19 Å, and one Pd atom has moved 1.4 Å away from it.", "At a charge of 0 it or the atoms near it can rearrange, but the best such structure that was found misses being stable by 0.79 eV where it comes nearest: it has 1 S at 1.99 Å and 1 Pd at 2.20 Å.", "From its element at 0 K, whatever else that would form, it costs 0.10 eV less.", "With the Fermi level at the valence-band top, the formation energy is 1.61 eV at a charge of +4. By these runs that charge is never stable, and in a larger cell the defect may not keep it.", "At a charge of +3, where it isn't stable, the last carriers may be the band's own, which only so small a cell holds near the defect. Only its likeliest places were calculated, so a lower one may have been missed. Only the nearest neighbours are listed, so longer bonds may be left out.", "The remaining notes are on the crystal's structure and ground state.", "In r²SCAN, a gap as narrow as this crystal's is often half the real one, or less."]}, "run_times": {"this_property": ["Our DFT code, r²SCAN single point (16 atoms, 36 k-points): 7 s on 4 vCPUs (Intel Xeon 6975P-C).", "Our DFT code, HSE06 single point with band energies (16 atoms, 54 k-points, bands at 4 k-points): 82 s on 16 vCPUs (AMD EPYC).", "Our DFT code, HSE06 single point (16 atoms, 54 k-points): 77 s on 16 vCPUs (Intel Xeon).", "Our DFT code, r²SCAN single point with band energies (16 atoms, 5×5×5 k-mesh, bands at 4 k-points): 16 s on 4 vCPUs (Intel Xeon Platinum 8488C).", "Our DFT code, r²SCAN DFPT permittivity and Born charges with their ground state (16 atoms, 32 k-points): 11 min on 4 vCPUs (Intel Xeon Platinum 8488C).", "Our DFT code, r²SCAN DFPT Γ-point phonons with their ground state (16 atoms, 32 k-points): 68 min on 4 vCPUs (Intel Xeon Platinum 8259CL).", "pydefect, finite-size charge corrections, 26 runs: 2 to 4 s each on 4 vCPUs, summing to 64 s.", "Its runs, timed or not, include those on the perfect crystal, and any on an element, but not those behind its hull of competing phases."]}}